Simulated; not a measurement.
{"formula": "Pd17Se15", "space_group": "Pm-3m", "property": "core-level shift in X-ray photoemission", "of": {"line": "Se 3d", "reference": "2H-NbSe₂, in space group 194"}, "method": {"name": "r²SCAN without spin–orbit coupling, with a core electron lifted to the Fermi level on one atom in a supercell of 64 atoms, and the valence electrons relaxed (ΔSCF). Our own script subtracts the reference crystal's result", "program": "VASP 6.6.1", "known_error": "In our tests on 43 lines of metals it missed the measured shifts by 0.3 eV on average, and Pd's and Pt's in intermetallics were about 0.6 too high."}, "notes": ["The sites of Se are numbered as the structure lists them, and a value without a site is the mean over its atoms.", "A positive shift is a higher binding energy than the reference's. The initial-state part is from the level's depth in the ground state, and the screening part is positive where the hole is screened less well than in the reference. Satellites, vibrations and surfaces are left out.", "The level's depth is from the crystal's own cell, and the screening part from two runs of the supercell with the same settings, with the hole and without. There the hole's atom is a species of its own, and the others may have softer PAW files.", "The reference was calculated at its measured structure."], "structure": {"cell": {"a": 10.695}, "sites": [["Pd", "1a", 0, 0, 0], ["Pd", "3c", 0, 0.5, 0.5], ["Pd", "6f", 0.2598, 0.5, 0.5], ["Pd", "24m", 0.1486, 0.1486, 0.3499], ["Se", "6e", 0.2414, 0, 0], ["Se", "12i", 0, 0.3306, 0.3306], ["Se", "12j", 0.5, 0.2699, 0.2699]], "relaxed_in": "r²SCAN", "starting_structure": "a measured one from the Crystallography Open Database"}, "values": {"binding_energy_from_the_fermi_level_eV": 54.14, "binding_energy_shift_eV": 1.04, "initial_state_part_eV": 1.32, "screening_part_eV": -0.28, "binding_energy_from_the_fermi_level_by_site_eV": {"Se1": 54.16, "Se2": 54.19, "Se3": 54.09}, "binding_energy_shift_by_site_eV": {"Se1": 1.06, "Se2": 1.09, "Se3": 0.99}, "initial_state_part_by_site_eV": {"Se1": 1.29, "Se2": 1.34, "Se3": 1.31}, "screening_part_by_site_eV": {"Se1": -0.23, "Se2": -0.26, "Se3": -0.32}, "counted_from": "the Fermi level", "reference_counted_from": "the Fermi level"}, "ground_state": {"method": "r²SCAN", "program": "our DFT code", "energy_above_hull_meV_per_atom": 0, "magnetic_order": "none"}, "run_times": {"this_property": ["VASP, r²SCAN ground state with its core levels, 2 runs: 56 s (6 atoms, 784 k-points) and 51 min (64 atoms, 5×5×5 k-mesh) on 16 vCPUs (AMD EPYC).", "VASP, r²SCAN ΔSCF core-level binding energy from a ground state and a core-hole run, 4 runs (3×3×3 k-mesh): from 7.3 min to 12 min (both of those: 64 atoms) on 16 vCPUs (AMD EPYC), summing to 39 min.", "Together these used 24 vCPU-hours.", "Its runs, timed or not, include those on its reference."]}}